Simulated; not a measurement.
{"formula": "Ca2Rh3", "space_group": "Cmce", "property": "electric field gradients and quadrupole couplings", "method": {"name": "r²SCAN", "program": "dft", "known_error": "In our tests on 74 crystals, none a known magnet or with a U, 83 quadrupole couplings lay typically 10% from the measured ones, but small ones can be far off, and in four salts with nearly degenerate d orbitals Fe's Mössbauer splittings were mostly 1.6 to 3 times too large."}, "notes": ["The gradients are for atoms at rest. Vzz is the tensor's principal value of largest size. A coupling is the size of eQVzz/h, for the isotope's tabulated quadrupole moment Q (Stone, IAEA, INDC(NDS)-0833, 2021). A site's number counts its element's sites in the structure's order.", "The gradients are those of the magnetic state, whose order, uneven filling of the orbitals or slight distortion can give a site a gradient or an asymmetry that the structure's symmetry forbids. Where it makes a site's atoms differ, the largest is given. An NQR line leaves out the hyperfine field of that order, which would split it."], "caution": "Some of these results are doubtful; see the notes after them.", "values": {"sites": {"Ca": {"Vzz_1e21_V_per_m2": -1.61, "asymmetry": 0.62, "Vzz_axis": "at 56° to its shortest bond (to Rh)", "isotope": "43Ca", "quadrupole_coupling_size_MHz": 1.58, "highest_NQR_line_MHz": 0.326}, "Rh1": {"Vzz_1e21_V_per_m2": 3.41, "asymmetry": 0.65}, "Rh2": {"Vzz_1e21_V_per_m2": -5.37, "asymmetry": 0.8}}}, "structure": {"cell": {"a": 5.234, "b": 9.982, "c": 7.776}, "sites": [["Ca", "8f", 0, 0.1547, 0.401], ["Rh", "4a", 0, 0, 0], ["Rh", "8e", 0.25, 0.4061, 0.25]], "relaxed_in": "r²SCAN", "starting_structure": "a calculated one from the Alexandria database"}, "ground_state": {"method": "r²SCAN", "program": "dft", "energy_above_hull_meV_per_atom": 72, "magnetic_order": "ferromagnetic", "kind_of_order_is_decided_in_this_method": false}, "notes_on_the_results": {"notes": ["At Rh1 and Rh2, a coarser mesh of k-points may change the gradient by up to a quarter, or by 0.04 × 10²¹ V/m² where it is small.", "The remaining notes are on the crystal's structure and ground state.", "The magnetic order is undecided, since the lowest states are too close to rank with confidence. DFT often gives a metal weak moments that the real one lacks, so this one's may not be real."]}, "run_times": {"this_property": ["r²SCAN single point with electric field gradients, 2 runs (10 atoms, spin-polarised): 49 s (1,008 k-points) and 1.7 min (2,673 k-points) on 16 vCPUs (AMD EPYC)."]}}